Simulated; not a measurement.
{"formula": "LaAu2Bi", "space_group": "P6_3/mmc", "property": "Mössbauer parameters", "of": {"nucleus": "197Au"}, "method": {"name": "r²SCAN+rVV10", "program": "dft", "known_error": "Those of linear gold(I) were 11 to 38% too small, and those of square-planar gold(III) up to 1.9 mm/s off, most of all where the measured one is near zero."}, "notes": ["Spin–orbit coupling is left out, which can move the gradients at and beside Au and Bi. In our tests it moved some heavy elements' by next to nothing, and Bi's in Bi₂Se₃ by over half.", "The line was fitted to shifts from −1.47 to +2.45 mm/s, so one outside that range may be further off."], "values": {"sites": {"Au": {"isomer_shift_mm_per_s": null, "quadrupole_splitting_mm_per_s": -0.98, "Vzz_1e21_V_per_m2": -9.22, "asymmetry": 0, "Vzz_axis": "along c (towards a neighbouring Au)"}}}, "structure": {"cell": {"a": 4.912, "c": 9.534}, "sites": [["La", "2c", "1/3", "2/3", 0.25], ["Au", "4f", "1/3", "2/3", 0.604], ["Bi", "2a", 0, 0, 0]], "relaxed_in": "r²SCAN+rVV10", "starting_structure": "a calculated one from the Open Quantum Materials Database"}, "ground_state": {"method": "r²SCAN+rVV10", "program": "dft", "energy_above_hull_meV_per_atom": 13, "magnetic_order": "none"}, "notes_on_the_results": {"notes": ["The parameters are for atoms at rest. Velocities are for the γ ray of 77.3 keV. The splitting has the sign of eQVzz, for the ground level's tabulated quadrupole moment Q of +547 mb (Stone, IAEA, INDC(NDS)-0833, 2021).", "At Au the isomer shift comes out as +4.55 mm/s.", "By Löwdin's projections in the DFT code, Au's d orbitals hold 9.66 electrons, and dxy + dx²−y² − (dxz + dyz)/2 − dz² is −0.01, with z along the axis of Vzz. These counts move charge from anions to cations, so they compare only between sites with like neighbours, and to about 0.03 electron. A positive imbalance makes Vzz more positive, but uneven p orbitals, which aren't counted, often outweigh it.", "The isomer shift is against a source in Pt, from the density at the nucleus by a straight line that is fitted to the measured shifts of 12 sites. It misses those by nearly a fifth of their range, so the shift isn't given as a value."]}, "run_times": {"this_property": ["r²SCAN+rVV10 single point with electric field gradients (8 atoms, 2,601 k-points): 98 s on 4 vCPUs (Intel Xeon).", "r²SCAN+rVV10 single point with electric field gradients on a coarser k-mesh as a check (8 atoms, 1,183 k-points): 17 s on 4 vCPUs (Intel Xeon).", "r²SCAN+rVV10 single point (8 atoms, 600 k-points): 26 s on 4 vCPUs (AMD EPYC).", "Together these used 9.4 vCPU-minutes."]}}